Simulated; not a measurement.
{"formula": "CoZnGe", "space_group": "P4/nmm", "property": "Bader charges", "method": {"name": "r²SCAN, with Bader's analysis of the density", "program": "our DFT code", "known_error": "In our tests on over 100 crystals, our DFT code's and VASP's mean charges of an element differed by 0.01 e in the median, and by about 0.3 e at most, in perchlorates, where our DFT code's match a calculation with all the electrons."}, "notes": ["A Bader charge is not an oxidation state: in a salt it's usually smaller, and in an alloy it also counts how the atoms share the space.", "Our own script averages the atoms' charges, and gives any maximum of the density on a bond between two like atoms of a non-metal or metalloid to those atoms.", "Electrons between the atoms, as in an electride, count as an atom's unless the density has a maximum there.", "The remaining notes are on the crystal's structure and ground state.", "r²SCAN puts the magnetic metals Cr, Fe and Co too low in energy beside many of their compounds, so one that has been made can seem unstable, most of all where that element is among its competing phases."], "structure": {"origin_choice": 2, "cell": {"a": 3.805, "c": 5.678}, "sites": [["Co", "2a", 0.75, 0.25, 0], ["Zn", "2c", 0.25, 0.25, 0.2995], ["Ge", "2c", 0.25, 0.25, 0.7426]], "relaxed_in": "r²SCAN", "starting_structure": "a calculated one from the Alexandria database"}, "values": {"mean_charges_e": {"Co": -0.2, "Zn": 0.38, "Ge": -0.19}, "mean_basin_volumes_Å3": {"Co": 11.6, "Zn": 12.8, "Ge": 16.8}}, "ground_state": {"method": "r²SCAN", "program": "our DFT code", "energy_above_hull_meV_per_atom": 37, "magnetic_order": "none"}, "run_times": {"this_property": ["Our DFT code, r²SCAN single point with Bader charges (6 atoms, 972 k-points): 20 s on 4 vCPUs (AMD EPYC)."]}}